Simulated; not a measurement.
{"material": "amorphous Si₀.₈Al₀.₂O₁.₆₃N₀.₁₈ on GaN", "family": "amorphous insulators on GaN and silicon carbide", "design": {"channel": "GaN", "host": "Si", "guest": "Al", "share": 0.2, "nitrogen": 0.1}, "what": "one periodic stack of amorphous Si₀.₈Al₀.₂O₁.₆₃N₀.₁₈ and GaN(0001), with two interfaces", "formula": "Al9Ga120H18N129O81Si36", "method": "Quenched from the melt with the learned potential PET-MAD, and partly relaxed in r²SCAN with the channel's inner planes held. The barriers use this stack's line-up, HSE06 edges for the channel, and dielectric-dependent PBE0 edges for the vibrating glass. The channel is two mirrored halves, whose backs are capped with hydrogen and face each other across a gap.", "check_against_measurements": {"summary": "Barriers for holes were compared with 18 photoemission values from three groups, mostly of simple oxides on GaN. A change of insulator within one group's values was 0.63 eV off, against 1.03 eV for predicting no change, but among the metal oxides alone it was hardly better than predicting no change. Barriers for electrons failed the same check (1.6 eV off, no better than no change), and oxynitrides, the interface's own dipole and the other properties are unchecked.", "properties": {"barrier for holes": {"bar": "missed, with an error in a change of 0.63 eV, where 0.5 was allowed and predicting no change gives 1.03", "least_change_taken_as_resolved": "0.65 eV"}}, "failed": {"barrier for electrons": "an error in a change of 1.63 eV, against a bar of 0.50 and 1.60 for predicting no change"}}, "known_limit": "Against 12 measured cases on GaN and SiC, ten of this method's conduction edges were within about 0.8 eV, as often high as low. MgO's was about 3 eV too low, and that of an oxide of Al and Ti 1.5 eV too high. So a change in the barrier for electrons between insulators was no better than predicting none.", "caveats": ["By our own rule, a cell is partly crystallised if its cations' strongest Bragg peak is over half a perfect crystal's. Glassy ones have 0.15 to 0.4 of it, and some lie between.", "The hybrid's gaps of these glasses can miss those of real films by about 2 eV either way. Silica's is 9.9 eV against a measured 8.9 (Afanas'ev and Stesmans, 2000), and MgO's barriers on GaN are 2.3 eV for holes and 0.1 for electrons, against a measured 1.2 and 2.8 (Supardan and colleagues, 2019)."], "against_photoemission": "This very pair wasn't compared. In the check's SiO₂ on GaN, the barrier for holes is within 0.1 eV of the median of 2 series of measurements (whose values span 1.2 eV). Nitrogen moves the valence edge, and this design may miss by another amount.", "quench_ps": 13.8, "partly_crystallised": false, "strongest_bragg_peak_of_the_cations": 0.186, "barriers_ev": {"electrons": 2.813, "holes": 2.256}, "r2scan_gap_at_one_k_point_ev": 1.258, "largest_force_left_ev_angstrom": 0.026, "structure_from_learned_potential": {"lattice_angstrom": [[9.567, 5.524, 0.0], [-9.567, 5.524, 0.0], [0.0, 0.0, 48.073]], "sites_fractional": [["Ga", 0.0014, 0.521, 0.5875], ["Ga", 0.1542, 0.8354, 0.5913], ["Ga", 0.0073, 0.0138, 0.5833], ["Ga", 0.1735, 0.3393, 0.5858], ["Ga", 0.3344, 0.671, 0.5836], ["Ga", 0.3354, 0.1695, 0.5798], ["Ga", 0.5038, 0.5054, 0.5774], ["Ga", 0.6684, 0.8389, 0.586], ["Ga", 0.4959, 0.9988, 0.5837], ["Ga", 0.6679, 0.3331, 0.5759], ["Ga", 0.8514, 0.6706, 0.5847], ["Ga", 0.8368, 0.1815, 0.5863], ["N", 0.1718, 0.6774, 0.5722], ["N", 0.3319, 0.9988, 0.5701], ["N", 0.1708, 0.1792, 0.5681], ["N", 0.3385, 0.507, 0.5698], ["N", 0.5033, 0.8311, 0.5702], ["N", 0.5051, 0.3403, 0.5686], ["N", 0.6772, 0.6727, 0.5733], ["N", 0.8327, 0.0088, 0.5733], ["N", 0.666, 0.1661, 0.5699], ["N", 0.8314, 0.4982, 0.5682], ["N", 0.002, 0.8448, 0.5702], ["N", 0.007, 0.3478, 0.573], ["Ga", 0.1669, 0.6692, 0.5312], ["Ga", 0.3319, 0.9973, 0.5303], ["Ga", 0.1663, 0.1685, 0.5289], ["Ga", 0.3313, 0.5003, 0.5291], ["Ga", 0.5001, 0.8323, 0.5299], ["Ga", 0.4992, 0.3327, 0.5275], ["Ga", 0.6709, 0.67, 0.53], ["Ga", 0.8337, 0.0017, 0.531], ["Ga", 0.6666, 0.1641, 0.5291], ["Ga", 0.8354, 0.5013, 0.5284], ["Ga", 0.0028, 0.8361, 0.5304], ["Ga", 0.0014, 0.3363, 0.5315], ["N", 0.0, 0.5, 0.5163], ["N", 0.1667, 0.8333, 0.5163], ["N", 0.0, 0.0, 0.5163], ["N", 0.1667, 0.3333, 0.5163], ["N", 0.3333, 0.6667, 0.5163], ["N", 0.3333, 0.1667, 0.5163], ["N", 0.5, 0.5, 0.5163], ["N", 0.6667, 0.8333, 0.5163], ["N", 0.5, 0.0, 0.5163], ["N", 0.6667, 0.3333, 0.5163], ["N", 0.8333, 0.6667, 0.5163], ["N", 0.8333, 0.1667, 0.5163], ["Ga", 0.0, 0.5, 0.4756], ["Ga", 0.1667, 0.8333, 0.4756], ["Ga", 0.0, 0.0, 0.4756], ["Ga", 0.1667, 0.3333, 0.4756], ["Ga", 0.3333, 0.6667, 0.4756], ["Ga", 0.3333, 0.1667, 0.4756], ["Ga", 0.5, 0.5, 0.4756], ["Ga", 0.6667, 0.8333, 0.4756], ["Ga", 0.5, 0.0, 0.4756], ["Ga", 0.6667, 0.3333, 0.4756], ["Ga", 0.8333, 0.6667, 0.4756], ["Ga", 0.8333, 0.1667, 0.4756], ["N", 0.1667, 0.6667, 0.4623], ["N", 0.3333, 1.0, 0.4623], ["N", 0.1667, 0.1667, 0.4623], ["N", 0.3333, 0.5, 0.4623], ["N", 0.5, 0.8333, 0.4623], ["N", 0.5, 0.3333, 0.4623], ["N", 0.6667, 0.6667, 0.4623], ["N", 0.8333, 1.0, 0.4623], ["N", 0.6667, 0.1667, 0.4623], ["N", 0.8333, 0.5, 0.4623], ["N", 0.0, 0.8333, 0.4623], ["N", 1.0, 0.3333, 0.4623], ["Ga", 0.1667, 0.6667, 0.4216], ["Ga", 0.3333, 1.0, 0.4216], ["Ga", 0.1667, 0.1667, 0.4216], ["Ga", 0.3333, 0.5, 0.4216], ["Ga", 0.5, 0.8333, 0.4216], ["Ga", 0.5, 0.3333, 0.4216], ["Ga", 0.6667, 0.6667, 0.4216], ["Ga", 0.8333, 1.0, 0.4216], ["Ga", 0.6667, 0.1667, 0.4216], ["Ga", 0.8333, 0.5, 0.4216], ["Ga", 0.0, 0.8333, 0.4216], ["Ga", 1.0, 0.3333, 0.4216], ["N", 0.0, 0.5, 0.4083], ["N", 0.1667, 0.8333, 0.4083], ["N", 0.0, 0.0, 0.4083], ["N", 0.1667, 0.3333, 0.4083], ["N", 0.3333, 0.6667, 0.4083], ["N", 0.3333, 0.1667, 0.4083], ["N", 0.5, 0.5, 0.4083], ["N", 0.6667, 0.8333, 0.4083], ["N", 0.5, 0.0, 0.4083], ["N", 0.6667, 0.3333, 0.4083], ["N", 0.8333, 0.6667, 0.4083], ["N", 0.8333, 0.1667, 0.4083], ["Ga", 0.0, 0.5, 0.3675], ["Ga", 0.1667, 0.8333, 0.3675], ["Ga", 0.0, 0.0, 0.3675], ["Ga", 0.1667, 0.3333, 0.3675], ["Ga", 0.3333, 0.6667, 0.3675], ["Ga", 0.3333, 0.1667, 0.3675], ["Ga", 0.5, 0.5, 0.3675], ["Ga", 0.6667, 0.8333, 0.3675], ["Ga", 0.5, 0.0, 0.3675], ["Ga", 0.6667, 0.3333, 0.3675], ["Ga", 0.8333, 0.6667, 0.3675], ["Ga", 0.8333, 0.1667, 0.3675], ["N", 0.1667, 0.6667, 0.3542], ["N", 0.3333, 1.0, 0.3542], ["N", 0.1667, 0.1667, 0.3542], ["N", 0.3333, 0.5, 0.3542], ["N", 0.5, 0.8333, 0.3542], ["N", 0.5, 0.3333, 0.3542], ["N", 0.6667, 0.6667, 0.3542], ["N", 0.8333, 1.0, 0.3542], ["N", 0.6667, 0.1667, 0.3542], ["N", 0.8333, 0.5, 0.3542], ["N", 0.0, 0.8333, 0.3542], ["N", 1.0, 0.3333, 0.3542], ["H", 0.3333, 1.0, 0.333], ["H", 0.1667, 0.1667, 0.333], ["H", 0.3333, 0.5, 0.333], ["H", 0.5, 0.8333, 0.333], ["H", 0.6667, 0.6667, 0.333], ["H", 0.6667, 0.1667, 0.333], ["H", 0.8333, 0.5, 0.333], ["H", 0.0, 0.8333, 0.333], ["H", 1.0, 0.3333, 0.333], ["Ga", 0.9981, 0.4979, 0.0027], ["Ga", 0.1616, 0.8295, 0.0007], ["Ga", 0.9988, 0.0005, 0.0007], ["Ga", 0.1599, 0.33, 0.9994], ["Ga", 0.3286, 0.6603, 0.9993], ["Ga", 0.3323, 0.1563, 0.9978], ["Ga", 0.4955, 0.496, 0.9997], ["Ga", 0.6652, 0.8247, 0.0019], ["Ga", 0.4959, 0.9916, 0.001], ["Ga", 0.6661, 0.3326, 0.002], ["Ga", 0.8273, 0.663, 0.0018], ["Ga", 0.8251, 0.1603, 0.9986], ["N", 0.1643, 0.6657, 0.0139], ["N", 0.3299, 0.9935, 0.0139], ["N", 0.1676, 0.1651, 0.012], ["N", 0.3278, 0.4931, 0.0132], ["N", 0.4954, 0.8233, 0.014], ["N", 0.4941, 0.3266, 0.012], ["N", 0.6617, 0.6579, 0.0155], ["N", 0.834, 0.0004, 0.0131], ["N", 0.663, 0.1635, 0.0139], ["N", 0.8333, 0.5003, 0.0145], ["N", 0.9936, 0.8324, 0.0134], ["N", 0.9916, 0.3269, 0.0136], ["Ga", 0.1674, 0.6673, 0.0542], ["Ga", 0.3334, 0.9997, 0.054], ["Ga", 0.1677, 0.1671, 0.0534], ["Ga", 0.333, 0.4995, 0.0536], ["Ga", 0.4989, 0.8317, 0.0541], ["Ga", 0.4986, 0.3324, 0.0534], ["Ga", 0.6659, 0.6654, 0.0549], ["Ga", 0.8337, 0.0007, 0.054], ["Ga", 0.6667, 0.166, 0.054], ["Ga", 0.8335, 0.5003, 0.0547], ["Ga", 0.9992, 0.8334, 0.0542], ["Ga", 0.9986, 0.3317, 0.054], ["N", 0.0, 0.5, 0.0673], ["N", 0.1667, 0.8333, 0.0673], ["N", 0.0, 0.0, 0.0673], ["N", 0.1667, 0.3333, 0.0673], ["N", 0.3333, 0.6667, 0.0673], ["N", 0.3333, 0.1667, 0.0673], ["N", 0.5, 0.5, 0.0673], ["N", 0.6667, 0.8333, 0.0673], ["N", 0.5, 0.0, 0.0673], ["N", 0.6667, 0.3333, 0.0673], ["N", 0.8333, 0.6667, 0.0673], ["N", 0.8333, 0.1667, 0.0673], ["Ga", 0.0, 0.5, 0.108], ["Ga", 0.1667, 0.8333, 0.108], ["Ga", 0.0, 0.0, 0.108], ["Ga", 0.1667, 0.3333, 0.108], ["Ga", 0.3333, 0.6667, 0.108], ["Ga", 0.3333, 0.1667, 0.108], ["Ga", 0.5, 0.5, 0.108], ["Ga", 0.6667, 0.8333, 0.108], ["Ga", 0.5, 0.0, 0.108], ["Ga", 0.6667, 0.3333, 0.108], ["Ga", 0.8333, 0.6667, 0.108], ["Ga", 0.8333, 0.1667, 0.108], ["N", 0.1667, 0.6667, 0.1214], ["N", 0.3333, 1.0, 0.1214], ["N", 0.1667, 0.1667, 0.1214], ["N", 0.3333, 0.5, 0.1214], ["N", 0.5, 0.8333, 0.1214], ["N", 0.5, 0.3333, 0.1214], ["N", 0.6667, 0.6667, 0.1214], ["N", 0.8333, 1.0, 0.1214], ["N", 0.6667, 0.1667, 0.1214], ["N", 0.8333, 0.5, 0.1214], ["N", 0.0, 0.8333, 0.1214], ["N", 1.0, 0.3333, 0.1214], ["Ga", 0.1667, 0.6667, 0.1621], ["Ga", 0.3333, 1.0, 0.1621], ["Ga", 0.1667, 0.1667, 0.1621], ["Ga", 0.3333, 0.5, 0.1621], ["Ga", 0.5, 0.8333, 0.1621], ["Ga", 0.5, 0.3333, 0.1621], ["Ga", 0.6667, 0.6667, 0.1621], ["Ga", 0.8333, 1.0, 0.1621], ["Ga", 0.6667, 0.1667, 0.1621], ["Ga", 0.8333, 0.5, 0.1621], ["Ga", 0.0, 0.8333, 0.1621], ["Ga", 1.0, 0.3333, 0.1621], ["N", 0.0, 0.5, 0.1754], ["N", 0.1667, 0.8333, 0.1754], ["N", 0.0, 0.0, 0.1754], ["N", 0.1667, 0.3333, 0.1754], ["N", 0.3333, 0.6667, 0.1754], ["N", 0.3333, 0.1667, 0.1754], ["N", 0.5, 0.5, 0.1754], ["N", 0.6667, 0.8333, 0.1754], ["N", 0.5, 0.0, 0.1754], ["N", 0.6667, 0.3333, 0.1754], ["N", 0.8333, 0.6667, 0.1754], ["N", 0.8333, 0.1667, 0.1754], ["Ga", 0.0, 0.5, 0.2161], ["Ga", 0.1667, 0.8333, 0.2161], ["Ga", 0.0, 0.0, 0.2161], ["Ga", 0.1667, 0.3333, 0.2161], ["Ga", 0.3333, 0.6667, 0.2161], ["Ga", 0.3333, 0.1667, 0.2161], ["Ga", 0.5, 0.5, 0.2161], ["Ga", 0.6667, 0.8333, 0.2161], ["Ga", 0.5, 0.0, 0.2161], ["Ga", 0.6667, 0.3333, 0.2161], ["Ga", 0.8333, 0.6667, 0.2161], ["Ga", 0.8333, 0.1667, 0.2161], ["N", 0.1667, 0.6667, 0.2294], ["N", 0.3333, 1.0, 0.2294], ["N", 0.1667, 0.1667, 0.2294], ["N", 0.3333, 0.5, 0.2294], ["N", 0.5, 0.8333, 0.2294], ["N", 0.5, 0.3333, 0.2294], ["N", 0.6667, 0.6667, 0.2294], ["N", 0.8333, 1.0, 0.2294], ["N", 0.6667, 0.1667, 0.2294], ["N", 0.8333, 0.5, 0.2294], ["N", 0.0, 0.8333, 0.2294], ["N", 1.0, 0.3333, 0.2294], ["H", 0.3333, 1.0, 0.2506], ["H", 0.1667, 0.1667, 0.2506], ["H", 0.3333, 0.5, 0.2506], ["H", 0.5, 0.8333, 0.2506], ["H", 0.6667, 0.6667, 0.2506], ["H", 0.6667, 0.1667, 0.2506], ["H", 0.8333, 0.5, 0.2506], ["H", 0.0, 0.8333, 0.2506], ["H", 1.0, 0.3333, 0.2506], ["N", 0.0798, 0.331, 0.7176], ["O", 0.2445, 0.1933, 0.7142], ["O", 0.5425, 0.5961, 0.8177], ["O", 0.6895, 0.5662, 0.8626], ["Si", 0.9128, 0.1072, 0.8852], ["Al", 0.297, 0.7454, 0.7945], ["Si", 0.1397, 0.4887, 0.9496], ["O", 0.5878, 0.7411, 0.7332], ["Si", 0.1731, 0.459, 0.829], ["Si", 0.6785, 0.8001, 0.7056], ["Si", 0.0971, 0.1918, 0.7215], ["O", 0.5221, 0.975, 0.619], ["Si", 0.9387, 0.3435, 0.7068], ["Si", 0.4476, 0.6646, 0.751], ["Si", 0.0762, 0.7802, 0.7619], ["N", 0.516, 0.1367, 0.7713], ["O", 0.796, 0.3773, 0.7828], ["Si", 0.1214, 0.5486, 0.886], ["N", 0.1449, 0.9294, 0.9118], ["O", 0.873, 0.8909, 0.6606], ["Si", 0.0636, 0.2121, 0.8279], ["O", 0.9698, 0.684, 0.6732], ["O", 0.8809, 0.2764, 0.6758], ["Si", 0.0553, 0.6797, 0.7012], ["Si", 0.8246, 0.3317, 0.8893], ["Si", 0.9455, 0.9251, 0.6913], ["O", 0.5167, 0.9822, 0.9644], ["O", 0.0413, 0.0932, 0.8062], ["O", 0.2694, 0.2699, 0.9275], ["O", 0.8242, 0.1873, 0.884], ["Si", 0.8373, 0.531, 0.7924], ["O", 0.9685, 0.7452, 0.8713], ["O", 0.2119, 0.1675, 0.878], ["Si", 0.2395, 0.0823, 0.6911], ["O", 0.586, 0.1211, 0.9183], ["O", 0.0947, 0.9324, 0.6953], ["Si", 0.1712, 0.979, 0.9477], ["O", 0.8266, 0.3588, 0.9226], ["O", 0.7915, 0.6278, 0.9629], ["O", 0.5218, 0.5255, 0.9621], ["Si", 0.7238, 0.7619, 0.6506], ["Al", 0.8553, 0.5095, 0.946], ["O", 0.8103, 0.7717, 0.8337], ["O", 0.2026, 0.5277, 0.8604], ["Si", 0.6651, 0.8195, 0.8985], ["Al", 0.6827, 0.0584, 0.7216], ["O", 0.0109, 0.3279, 0.8232], ["Si", 0.1078, 0.2053, 0.9396], ["O", 0.2222, 0.1363, 0.6617], ["O", 0.0653, 0.0513, 0.9557], ["O", 0.4015, 0.1607, 0.8955], ["O", 0.3344, 0.6675, 0.6247], ["O", 0.2778, 0.6168, 0.9626], ["Al", 0.4837, 0.8325, 0.6385], ["O", 0.0583, 0.4723, 0.6376], ["O", 0.447, 0.7862, 0.7725], ["O", 0.2689, 0.13, 0.7812], ["O", 0.4922, 0.3532, 0.7962], ["O", 0.2673, 0.5292, 0.6726], ["Si", 0.8894, 0.6102, 0.644], ["Si", 0.1041, 0.0643, 0.7777], ["Al", 0.4839, 0.9636, 0.76], ["O", 0.3456, 0.2032, 0.6162], ["Si", 0.2235, 0.5098, 0.6406], ["O", 0.2268, 0.577, 0.8061], ["O", 0.0633, 0.1366, 0.7536], ["O", 0.7081, 0.3506, 0.9644], ["O", 0.6166, 0.7084, 0.6771], ["O", 0.498, 0.0306, 0.8653], ["O", 0.1668, 0.7099, 0.8915], ["O", 0.8274, 0.8079, 0.7117], ["O", 0.9568, 0.4656, 0.8762], ["O", 0.8307, 0.2349, 0.6219], ["Si", 0.3831, 0.9891, 0.84], ["O", 0.6781, 0.0498, 0.7585], ["N", 0.0268, 0.5185, 0.7057], ["Si", 0.3797, 0.9098, 0.6945], ["O", 0.8595, 0.5561, 0.8268], ["O", 0.197, 0.9304, 0.6249], ["N", 0.6878, 0.8173, 0.9638], ["O", 0.9897, 0.6453, 0.7818], ["N", 0.972, 0.6518, 0.6124], ["Al", 0.7001, 0.2116, 0.9448], ["O", 0.42, 0.1294, 0.8236], ["Si", 0.8952, 0.3496, 0.6458], ["O", 0.4639, 0.5467, 0.7682], ["Si", 0.231, 0.0324, 0.8843], ["O", 0.9382, 0.6398, 0.9208], ["O", 0.2283, 0.3431, 0.8303], ["O", 0.1379, 0.4861, 0.9156], ["Si", 0.2036, 0.0794, 0.6301], ["N", 0.1158, 0.3291, 0.9609], ["O", 0.457, 0.425, 0.8896], ["Al", 0.197, 0.5135, 0.7061], ["O", 0.2315, 0.3945, 0.6218], ["O", 0.0571, 0.0648, 0.6191], ["O", 0.4853, 0.9568, 0.7225], ["O", 0.0402, 0.8987, 0.7724], ["O", 0.9893, 0.1285, 0.8561], ["O", 0.0042, 0.5049, 0.9628], ["Si", 0.0503, 0.752, 0.9006], ["O", 0.6726, 0.3014, 0.8775], ["Si", 0.5547, 0.5144, 0.7896], ["Si", 0.6456, 0.6872, 0.8413], ["O", 0.363, 0.8604, 0.8223], ["O", 0.8142, 0.4401, 0.6478], ["O", 0.9781, 0.0771, 0.7013], ["O", 0.2397, 0.8255, 0.7693], ["Si", 0.3373, 0.2751, 0.8983], ["O", 0.8184, 0.9399, 0.8888], ["O", 0.0227, 0.7328, 0.7307], ["O", 0.3664, 0.0499, 0.6919], ["O", 0.3129, 0.6033, 0.7326], ["O", 0.7087, 0.9553, 0.6997], ["Si", 0.8536, 0.6623, 0.8483], ["O", 0.7825, 0.1231, 0.9596], ["O", 0.7879, 0.2491, 0.7258], ["O", 0.7573, 0.6431, 0.6391], ["O", 0.3162, 0.1027, 0.9603], ["N", 0.6668, 0.6764, 0.9157], ["O", 0.4563, 0.8698, 0.6716], ["Si", 0.5907, 0.5778, 0.8879], ["O", 0.6377, 0.8029, 0.6272], ["O", 0.0096, 0.1676, 0.9126], ["O", 0.5908, 0.8849, 0.9155], ["O", 0.2395, 0.9516, 0.8579], ["O", 0.72, 0.5745, 0.7835], ["O", 0.12, 0.8355, 0.9638], ["Al", 0.7056, 0.2256, 0.7636], ["Si", 0.6638, 0.663, 0.9518], ["Si", 0.4265, 0.1861, 0.7916], ["O", 0.2264, 0.7758, 0.6988], ["Si", 0.5487, 0.1497, 0.8886], ["Al", 0.6338, 0.9379, 0.95], ["N", 0.5756, 0.7101, 0.8703]]}, "structure_after_r2scan": {"lattice_angstrom": [[9.567, 5.524, 0.0], [-9.567, 5.524, 0.0], [0.0, 0.0, 48.073]], "sites_fractional": [["Ga", 0.0014, 0.5211, 0.5877], ["Ga", 0.1536, 0.8348, 0.5916], ["Ga", 0.0086, 0.0136, 0.5837], ["Ga", 0.1732, 0.3381, 0.5857], ["Ga", 0.3336, 0.6695, 0.5836], ["Ga", 0.3362, 0.169, 0.5791], ["Ga", 0.5034, 0.5038, 0.578], ["Ga", 0.6669, 0.8367, 0.5855], ["Ga", 0.4957, 0.9976, 0.5835], ["Ga", 0.6683, 0.3327, 0.5766], ["Ga", 0.8513, 0.6699, 0.5845], ["Ga", 0.8369, 0.1795, 0.5861], ["N", 0.1716, 0.6769, 0.5723], ["N", 0.3323, 0.9984, 0.5699], ["N", 0.171, 0.1787, 0.5679], ["N", 0.3386, 0.5062, 0.5698], ["N", 0.5024, 0.8295, 0.5699], ["N", 0.5062, 0.3404, 0.5682], ["N", 0.6768, 0.6715, 0.573], ["N", 0.8331, 0.007, 0.5732], ["N", 0.6663, 0.1656, 0.57], ["N", 0.8317, 0.4976, 0.5683], ["N", 0.0024, 0.8447, 0.5703], ["N", 0.0067, 0.3471, 0.5729], ["Ga", 0.1668, 0.6692, 0.5313], ["Ga", 0.3319, 0.997, 0.5303], ["Ga", 0.1661, 0.1684, 0.5289], ["Ga", 0.3316, 0.5003, 0.5292], ["Ga", 0.4999, 0.8322, 0.5298], ["Ga", 0.4998, 0.3331, 0.5276], ["Ga", 0.6706, 0.6696, 0.5301], ["Ga", 0.8338, 0.0015, 0.5311], ["Ga", 0.6665, 0.1642, 0.5293], ["Ga", 0.8352, 0.5009, 0.5285], ["Ga", 0.0029, 0.8362, 0.5305], ["Ga", 0.0015, 0.3365, 0.5316], ["N", 0.0, 0.5, 0.5163], ["N", 0.1667, 0.8333, 0.5163], ["N", 0.0, 0.0, 0.5163], ["N", 0.1667, 0.3333, 0.5163], ["N", 0.3333, 0.6667, 0.5163], ["N", 0.3333, 0.1667, 0.5163], ["N", 0.5, 0.5, 0.5163], ["N", 0.6667, 0.8333, 0.5163], ["N", 0.5, 0.0, 0.5163], ["N", 0.6667, 0.3333, 0.5163], ["N", 0.8333, 0.6667, 0.5163], ["N", 0.8333, 0.1667, 0.5163], ["Ga", 0.0, 0.5, 0.4756], ["Ga", 0.1667, 0.8333, 0.4756], ["Ga", 0.0, 0.0, 0.4756], ["Ga", 0.1667, 0.3333, 0.4756], ["Ga", 0.3333, 0.6667, 0.4756], ["Ga", 0.3333, 0.1667, 0.4756], ["Ga", 0.5, 0.5, 0.4756], ["Ga", 0.6667, 0.8333, 0.4756], ["Ga", 0.5, 0.0, 0.4756], ["Ga", 0.6667, 0.3333, 0.4756], ["Ga", 0.8333, 0.6667, 0.4756], ["Ga", 0.8333, 0.1667, 0.4756], ["N", 0.1667, 0.6667, 0.4623], ["N", 0.3333, 1.0, 0.4623], ["N", 0.1667, 0.1667, 0.4623], ["N", 0.3333, 0.5, 0.4623], ["N", 0.5, 0.8333, 0.4623], ["N", 0.5, 0.3333, 0.4623], ["N", 0.6667, 0.6667, 0.4623], ["N", 0.8333, 1.0, 0.4623], ["N", 0.6667, 0.1667, 0.4623], ["N", 0.8333, 0.5, 0.4623], ["N", 0.0, 0.8333, 0.4623], ["N", 1.0, 0.3333, 0.4623], ["Ga", 0.1667, 0.6667, 0.4216], ["Ga", 0.3333, 1.0, 0.4216], ["Ga", 0.1667, 0.1667, 0.4216], ["Ga", 0.3333, 0.5, 0.4216], ["Ga", 0.5, 0.8333, 0.4216], ["Ga", 0.5, 0.3333, 0.4216], ["Ga", 0.6667, 0.6667, 0.4216], ["Ga", 0.8333, 1.0, 0.4216], ["Ga", 0.6667, 0.1667, 0.4216], ["Ga", 0.8333, 0.5, 0.4216], ["Ga", 0.0, 0.8333, 0.4216], ["Ga", 1.0, 0.3333, 0.4216], ["N", 0.0, 0.5, 0.4083], ["N", 0.1667, 0.8333, 0.4083], ["N", 0.0, 0.0, 0.4083], ["N", 0.1667, 0.3333, 0.4083], ["N", 0.3333, 0.6667, 0.4083], ["N", 0.3333, 0.1667, 0.4083], ["N", 0.5, 0.5, 0.4083], ["N", 0.6667, 0.8333, 0.4083], ["N", 0.5, 0.0, 0.4083], ["N", 0.6667, 0.3333, 0.4083], ["N", 0.8333, 0.6667, 0.4083], ["N", 0.8333, 0.1667, 0.4083], ["Ga", 0.0, 0.5, 0.3675], ["Ga", 0.1667, 0.8333, 0.3675], ["Ga", 0.0, 0.0, 0.3675], ["Ga", 0.1667, 0.3333, 0.3675], ["Ga", 0.3333, 0.6667, 0.3675], ["Ga", 0.3333, 0.1667, 0.3675], ["Ga", 0.5, 0.5, 0.3675], ["Ga", 0.6667, 0.8333, 0.3675], ["Ga", 0.5, 0.0, 0.3675], ["Ga", 0.6667, 0.3333, 0.3675], ["Ga", 0.8333, 0.6667, 0.3675], ["Ga", 0.8333, 0.1667, 0.3675], ["N", 0.1667, 0.6667, 0.3542], ["N", 0.3333, 1.0, 0.3542], ["N", 0.1667, 0.1667, 0.3542], ["N", 0.3333, 0.5, 0.3542], ["N", 0.5, 0.8333, 0.3542], ["N", 0.5, 0.3333, 0.3542], ["N", 0.6667, 0.6667, 0.3542], ["N", 0.8333, 1.0, 0.3542], ["N", 0.6667, 0.1667, 0.3542], ["N", 0.8333, 0.5, 0.3542], ["N", 0.0, 0.8333, 0.3542], ["N", 1.0, 0.3333, 0.3542], ["H", 0.3333, 1.0, 0.333], ["H", 0.1667, 0.1667, 0.333], ["H", 0.3333, 0.5, 0.333], ["H", 0.5, 0.8333, 0.333], ["H", 0.6667, 0.6667, 0.333], ["H", 0.6667, 0.1667, 0.333], ["H", 0.8333, 0.5, 0.333], ["H", 0.0, 0.8333, 0.333], ["H", 1.0, 0.3333, 0.333], ["Ga", 0.9982, 0.4968, 0.0024], ["Ga", 0.1616, 0.8288, 0.0005], ["Ga", 0.9986, 0.9992, 0.0007], ["Ga", 0.1608, 0.3288, 0.9991], ["Ga", 0.3271, 0.6585, 0.9991], ["Ga", 0.3321, 0.1553, 0.9974], ["Ga", 0.4955, 0.4951, 0.9997], ["Ga", 0.6663, 0.8231, 0.0017], ["Ga", 0.499, 0.9944, 0.0004], ["Ga", 0.6658, 0.3316, 0.0018], ["Ga", 0.8272, 0.6614, 0.0013], ["Ga", 0.8275, 0.1609, 0.9979], ["N", 0.164, 0.6651, 0.0138], ["N", 0.3314, 0.993, 0.0134], ["N", 0.1678, 0.1638, 0.0118], ["N", 0.3283, 0.4929, 0.0131], ["N", 0.4957, 0.8243, 0.013], ["N", 0.4938, 0.3255, 0.0119], ["N", 0.6623, 0.6569, 0.0155], ["N", 0.8338, 0.9998, 0.013], ["N", 0.6656, 0.1639, 0.0139], ["N", 0.8335, 0.4992, 0.0143], ["N", 0.9935, 0.8313, 0.0133], ["N", 0.9931, 0.3266, 0.0134], ["Ga", 0.1672, 0.6672, 0.0542], ["Ga", 0.3337, 0.9996, 0.0538], ["Ga", 0.1678, 0.1671, 0.0534], ["Ga", 0.3329, 0.4994, 0.0536], ["Ga", 0.4987, 0.8318, 0.0537], ["Ga", 0.4984, 0.3322, 0.0533], ["Ga", 0.666, 0.6653, 0.0549], ["Ga", 0.8338, 0.001, 0.0539], ["Ga", 0.6672, 0.1661, 0.0541], ["Ga", 0.8335, 0.5002, 0.0547], ["Ga", 0.9989, 0.8332, 0.0542], ["Ga", 0.9986, 0.3316, 0.0539], ["N", 0.0, 0.5, 0.0673], ["N", 0.1667, 0.8333, 0.0673], ["N", 0.0, 0.0, 0.0673], ["N", 0.1667, 0.3333, 0.0673], ["N", 0.3333, 0.6667, 0.0673], ["N", 0.3333, 0.1667, 0.0673], ["N", 0.5, 0.5, 0.0673], ["N", 0.6667, 0.8333, 0.0673], ["N", 0.5, 0.0, 0.0673], ["N", 0.6667, 0.3333, 0.0673], ["N", 0.8333, 0.6667, 0.0673], ["N", 0.8333, 0.1667, 0.0673], ["Ga", 0.0, 0.5, 0.108], ["Ga", 0.1667, 0.8333, 0.108], ["Ga", 0.0, 0.0, 0.108], ["Ga", 0.1667, 0.3333, 0.108], ["Ga", 0.3333, 0.6667, 0.108], ["Ga", 0.3333, 0.1667, 0.108], ["Ga", 0.5, 0.5, 0.108], ["Ga", 0.6667, 0.8333, 0.108], ["Ga", 0.5, 0.0, 0.108], ["Ga", 0.6667, 0.3333, 0.108], ["Ga", 0.8333, 0.6667, 0.108], ["Ga", 0.8333, 0.1667, 0.108], ["N", 0.1667, 0.6667, 0.1214], ["N", 0.3333, 1.0, 0.1214], ["N", 0.1667, 0.1667, 0.1214], ["N", 0.3333, 0.5, 0.1214], ["N", 0.5, 0.8333, 0.1214], ["N", 0.5, 0.3333, 0.1214], ["N", 0.6667, 0.6667, 0.1214], ["N", 0.8333, 1.0, 0.1214], ["N", 0.6667, 0.1667, 0.1214], ["N", 0.8333, 0.5, 0.1214], ["N", 0.0, 0.8333, 0.1214], ["N", 1.0, 0.3333, 0.1214], ["Ga", 0.1667, 0.6667, 0.1621], ["Ga", 0.3333, 1.0, 0.1621], ["Ga", 0.1667, 0.1667, 0.1621], ["Ga", 0.3333, 0.5, 0.1621], ["Ga", 0.5, 0.8333, 0.1621], ["Ga", 0.5, 0.3333, 0.1621], ["Ga", 0.6667, 0.6667, 0.1621], ["Ga", 0.8333, 1.0, 0.1621], ["Ga", 0.6667, 0.1667, 0.1621], ["Ga", 0.8333, 0.5, 0.1621], ["Ga", 0.0, 0.8333, 0.1621], ["Ga", 1.0, 0.3333, 0.1621], ["N", 0.0, 0.5, 0.1754], ["N", 0.1667, 0.8333, 0.1754], ["N", 0.0, 0.0, 0.1754], ["N", 0.1667, 0.3333, 0.1754], ["N", 0.3333, 0.6667, 0.1754], ["N", 0.3333, 0.1667, 0.1754], ["N", 0.5, 0.5, 0.1754], ["N", 0.6667, 0.8333, 0.1754], ["N", 0.5, 0.0, 0.1754], ["N", 0.6667, 0.3333, 0.1754], ["N", 0.8333, 0.6667, 0.1754], ["N", 0.8333, 0.1667, 0.1754], ["Ga", 0.0, 0.5, 0.2161], ["Ga", 0.1667, 0.8333, 0.2161], ["Ga", 0.0, 0.0, 0.2161], ["Ga", 0.1667, 0.3333, 0.2161], ["Ga", 0.3333, 0.6667, 0.2161], ["Ga", 0.3333, 0.1667, 0.2161], ["Ga", 0.5, 0.5, 0.2161], ["Ga", 0.6667, 0.8333, 0.2161], ["Ga", 0.5, 0.0, 0.2161], ["Ga", 0.6667, 0.3333, 0.2161], ["Ga", 0.8333, 0.6667, 0.2161], ["Ga", 0.8333, 0.1667, 0.2161], ["N", 0.1667, 0.6667, 0.2294], ["N", 0.3333, 1.0, 0.2294], ["N", 0.1667, 0.1667, 0.2294], ["N", 0.3333, 0.5, 0.2294], ["N", 0.5, 0.8333, 0.2294], ["N", 0.5, 0.3333, 0.2294], ["N", 0.6667, 0.6667, 0.2294], ["N", 0.8333, 1.0, 0.2294], ["N", 0.6667, 0.1667, 0.2294], ["N", 0.8333, 0.5, 0.2294], ["N", 0.0, 0.8333, 0.2294], ["N", 1.0, 0.3333, 0.2294], ["H", 0.3333, 1.0, 0.2506], ["H", 0.1667, 0.1667, 0.2506], ["H", 0.3333, 0.5, 0.2506], ["H", 0.5, 0.8333, 0.2506], ["H", 0.6667, 0.6667, 0.2506], ["H", 0.6667, 0.1667, 0.2506], ["H", 0.8333, 0.5, 0.2506], ["H", 0.0, 0.8333, 0.2506], ["H", 1.0, 0.3333, 0.2506], ["N", 0.0701, 0.3209, 0.7178], ["O", 0.2337, 0.1805, 0.7142], ["O", 0.5431, 0.5969, 0.8169], ["O", 0.6872, 0.5615, 0.8615], ["Si", 0.9117, 0.1029, 0.8848], ["Al", 0.2944, 0.7368, 0.7938], ["Si", 0.1381, 0.4851, 0.9495], ["O", 0.5886, 0.7372, 0.7325], ["Si", 0.1669, 0.4515, 0.829], ["Si", 0.6785, 0.7999, 0.705], ["Si", 0.0843, 0.1787, 0.7195], ["O", 0.5177, 0.9688, 0.6187], ["Si", 0.9297, 0.337, 0.7076], ["Si", 0.4468, 0.6608, 0.7501], ["Si", 0.0766, 0.7771, 0.7612], ["N", 0.499, 0.1324, 0.7692], ["O", 0.7852, 0.3701, 0.7823], ["Si", 0.1176, 0.5422, 0.8859], ["N", 0.1432, 0.9249, 0.9114], ["O", 0.8652, 0.8819, 0.6572], ["Si", 0.0543, 0.2054, 0.8269], ["O", 0.9578, 0.6697, 0.6731], ["O", 0.8761, 0.2765, 0.676], ["Si", 0.0491, 0.6729, 0.7007], ["Si", 0.8199, 0.324, 0.8895], ["Si", 0.9431, 0.9223, 0.6874], ["O", 0.538, 0.0065, 0.9634], ["O", 0.0266, 0.0905, 0.8037], ["O", 0.2692, 0.2666, 0.9262], ["O", 0.8206, 0.1803, 0.8835], ["Si", 0.8349, 0.5269, 0.7914], ["O", 0.9641, 0.7387, 0.8715], ["O", 0.2071, 0.1617, 0.8768], ["Si", 0.237, 0.0783, 0.69], ["O", 0.5816, 0.1155, 0.9161], ["O", 0.0911, 0.9273, 0.6901], ["Si", 0.171, 0.9775, 0.9472], ["O", 0.8164, 0.3489, 0.9226], ["O", 0.7886, 0.6217, 0.9626], ["O", 0.5193, 0.5226, 0.9621], ["Si", 0.7136, 0.7505, 0.6494], ["Al", 0.8502, 0.4988, 0.9455], ["O", 0.8106, 0.7697, 0.8332], ["O", 0.1985, 0.5191, 0.8605], ["Si", 0.6663, 0.8154, 0.8985], ["Al", 0.6708, 0.0491, 0.7224], ["O", 0.0035, 0.3232, 0.8233], ["Si", 0.109, 0.2044, 0.9387], ["O", 0.2385, 0.1472, 0.6611], ["O", 0.0662, 0.0503, 0.9547], ["O", 0.3983, 0.1578, 0.894], ["O", 0.3288, 0.6627, 0.6247], ["O", 0.275, 0.6157, 0.9625], ["Al", 0.479, 0.8269, 0.6381], ["O", 0.0526, 0.4662, 0.6363], ["O", 0.4425, 0.7786, 0.7718], ["O", 0.2586, 0.1456, 0.7783], ["O", 0.4903, 0.3517, 0.796], ["O", 0.2553, 0.5199, 0.6727], ["Si", 0.8817, 0.6015, 0.6433], ["Si", 0.0916, 0.0581, 0.776], ["Al", 0.4643, 0.9555, 0.7596], ["O", 0.352, 0.207, 0.6153], ["Si", 0.2179, 0.5045, 0.6406], ["O", 0.2211, 0.5699, 0.8061], ["O", 0.0325, 0.1023, 0.7499], ["O", 0.7008, 0.3423, 0.9642], ["O", 0.6122, 0.7062, 0.6766], ["O", 0.4942, 0.0336, 0.8622], ["O", 0.1636, 0.7041, 0.891], ["O", 0.8293, 0.8096, 0.7091], ["O", 0.9531, 0.4583, 0.8765], ["O", 0.8302, 0.2228, 0.6223], ["Si", 0.3723, 0.9847, 0.8382], ["O", 0.6614, 0.0425, 0.759], ["N", 0.0196, 0.5128, 0.7075], ["Si", 0.3727, 0.9003, 0.6938], ["O", 0.8641, 0.5586, 0.8256], ["O", 0.2026, 0.9343, 0.6247], ["N", 0.6889, 0.8139, 0.9636], ["O", 0.9869, 0.6349, 0.7791], ["N", 0.9709, 0.6528, 0.6125], ["Al", 0.6812, 0.1937, 0.9456], ["O", 0.3938, 0.1177, 0.821], ["Si", 0.8905, 0.342, 0.6453], ["O", 0.4633, 0.5426, 0.7672], ["Si", 0.2261, 0.0268, 0.8835], ["O", 0.9363, 0.633, 0.9209], ["O", 0.2199, 0.3341, 0.8294], ["O", 0.1367, 0.4824, 0.9155], ["Si", 0.2118, 0.0848, 0.6299], ["N", 0.1186, 0.3273, 0.9605], ["O", 0.4526, 0.4221, 0.8877], ["Al", 0.1879, 0.5043, 0.7066], ["O", 0.2301, 0.3918, 0.6217], ["O", 0.0644, 0.069, 0.6191], ["O", 0.474, 0.9433, 0.7223], ["O", 0.0444, 0.8937, 0.7742], ["O", 0.9821, 0.1191, 0.855], ["O", 0.0009, 0.4982, 0.9625], ["Si", 0.0473, 0.7458, 0.9007], ["O", 0.6717, 0.2985, 0.8762], ["Si", 0.5537, 0.5125, 0.789], ["Si", 0.6462, 0.6857, 0.8407], ["O", 0.3561, 0.8563, 0.8209], ["O", 0.8077, 0.4308, 0.6451], ["O", 0.9798, 0.0776, 0.6955], ["O", 0.2416, 0.8219, 0.7681], ["Si", 0.3342, 0.2715, 0.8966], ["O", 0.8213, 0.9357, 0.8895], ["O", 0.0289, 0.7432, 0.7294], ["O", 0.3606, 0.0412, 0.692], ["O", 0.312, 0.5978, 0.7316], ["O", 0.7077, 0.9555, 0.7001], ["Si", 0.8529, 0.6593, 0.8477], ["O", 0.7911, 0.1245, 0.9586], ["O", 0.7763, 0.2409, 0.7259], ["O", 0.7458, 0.6299, 0.6387], ["O", 0.3168, 0.1013, 0.9598], ["N", 0.6637, 0.6696, 0.9154], ["O", 0.4553, 0.8667, 0.6712], ["Si", 0.5887, 0.5743, 0.887], ["O", 0.6282, 0.7921, 0.6262], ["O", 0.0119, 0.1687, 0.9116], ["O", 0.5941, 0.8827, 0.9158], ["O", 0.2317, 0.9436, 0.8573], ["O", 0.7193, 0.5731, 0.7829], ["O", 0.1215, 0.8349, 0.9636], ["Al", 0.6898, 0.2182, 0.7633], ["Si", 0.6622, 0.658, 0.9514], ["Si", 0.4118, 0.1845, 0.7895], ["O", 0.2193, 0.7645, 0.6962], ["Si", 0.5454, 0.1472, 0.8866], ["Al", 0.6453, 0.941, 0.9497], ["N", 0.5784, 0.7097, 0.8699]]}, "definitions": "The barrier for holes is the channel's valence edge less the insulator's, and that for electrons is the insulator's conduction edge less the channel's. By our own rule, the glass's valence edge passes over one filled level for every 20 anions, which in oxides usually puts it 0.2 to 0.7 eV under the highest, and with nitrogen can put it further. Its conduction edge passes over up to as many empty levels that are spread over fewer than ten atoms.", "run_times": ["r²SCAN and HSE06 on the channel's crystal (4 atoms): 11 s on 16 vCPUs (Intel Xeon).", "melt, quench and vibrations of the glass with PET-MAD, 6 runs (118 atoms): 1,769 to 3,896 s each on 4 vCPUs (AMD EPYC).", "r²SCAN relaxation of the glass in the DFT code, 6 runs (118 atoms): 90 to 330 s each on 16 vCPUs (AMD EPYC, Intel Xeon).", "levels of the glass in the DFT code, once with HSE06 and twice with dielectric-dependent PBE0, 6 runs (118 atoms): 316 to 517 s each on 16 vCPUs (AMD EPYC, Intel Xeon).", "melt and quench of the insulator on the channel with PET-MAD, 10 runs (303 atoms): 811 to 2,519 s each on 16 vCPUs (AMD EPYC, Intel Xeon).", "r²SCAN relaxation of the stack in the DFT code, 10 runs (393 atoms): 406 to 1,847 s each on 16 vCPUs (AMD EPYC, Intel Xeon)."]}